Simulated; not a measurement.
{"formula": "HfZnGa", "space_group": "P6_3/mmc", "property": "Bader charges", "method": {"name": "r²SCAN, with Bader's analysis of the density", "program": "our DFT code", "known_error": "In our tests on over 100 crystals, our DFT code's and VASP's mean charges of an element differed by 0.01 e in the median, and by about 0.3 e at most, in perchlorates, where our DFT code's match a calculation with all the electrons."}, "notes": ["A Bader charge is not an oxidation state: in a salt it's usually smaller, and in an alloy it also counts how the atoms share the space.", "Our own script averages the atoms' charges, and gives any maximum of the density on a bond between two like atoms of a non-metal or metalloid to those atoms.", "Electrons between the atoms, as in an electride, count as an atom's unless the density has a maximum there.", "The values leave out spin–orbit coupling."], "values": {"mean_charges_e": {"Hf": 1.31, "Zn": -0.51, "Ga": -0.8}, "mean_basin_volumes_Å3": {"Hf": 15.4, "Zn": 15.8, "Ga": 18.5}}, "structure": {"cell": {"a": 4.258, "c": 6.327}, "sites": [["Hf", "2a", 0, 0, 0], ["Zn", "2c", "1/3", "2/3", 0.25], ["Ga", "2d", "1/3", "2/3", 0.75]], "relaxed_in": "r²SCAN", "starting_structure": "a calculated one from the Alexandria database"}, "ground_state": {"method": "r²SCAN", "program": "our DFT code", "energy_above_hull_meV_per_atom": 17, "magnetic_order": "none"}, "run_times": {"this_property": ["Our DFT code, r²SCAN single point with Bader charges (6 atoms, 1,152 k-points): 20 s on 4 vCPUs (Intel Xeon)."]}}